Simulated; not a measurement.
{"formula": "Ba5La3Ga4O16", "space_group": "P1", "property": "orbital make-up of the electronic states", "method": {"name": "r²SCAN, with Löwdin's projections of the states", "program": "our DFT code", "known_error": "In our tests on 61 crystals, our DFT code and VASP agreed within 0.05 eV on a centre and 1 point on a share nine times in ten, but another choice of orbitals often changes a share by 10 to 60% of itself, and typically moves a centre by 0.1 eV, or by 0.3 for an early metal's d and 0.7 for a metal's p."}, "notes": ["Our DFT code projects the states on free atoms' orbitals, made orthogonal by Löwdin's method, and our own script averages over energy, so counts and shares are approximate.", "A shell's centre is the mean energy of the middle 80% of its filled states, over all its element's atoms, and its marks are the means around their 10% and 90% points. Its count includes its share of the bonds, so a formally empty shell has one too.", "What a shell has below the lowest energy that is counted, as in the 2s bands of N, O and F, is left out, so its count can be short.", "Energies are from the Fermi level, and states are counted down to −12 eV, or −17 for Ba 5p and Ga 4s. A shell may have gaps between its marks, so its centre is a mean and needn't be a level. Weight in a distant band can pull a mark far out, and the centre too.", "Densities of states are of both spins, and are converged to about 5%, except beside narrow peaks and in dips. Those at the Fermi level are averaged over about 0.1 eV, so beside a steep edge they take in its tail.", "The rest of the states lies in shells that aren't named, such as most elements' outer s, or in no orbital, as between the atoms. Most metals' empty p shells aren't projected on, so their neighbours' counts and shares take in part of that weight.", "The empty d shell of Ba is projected on for the shares, and not for the counts.", "The d shells of Ba and La are wide enough to take in part of the neighbours' states, so their weight in the filled states and at the Fermi level can be too high.", "The f shell of La is empty in the free atom, so its count is mixed in from other states, and its weight in the filled states and at the Fermi level depends much on the projection.", "These states are calculated without spin–orbit coupling, which would split Ba 5p.", "The remaining notes are on the crystal's structure and ground state.", "Without a U, r²SCAN can turn an insulating oxide or halide with moments into a metal.", "r²SCAN can give a metal moments that are too large, or that the real one lacks, and can choose the wrong order."], "caution": "The crystal's structure or ground state is in some doubt; see the notes after the results.", "values": {"filled_shells": {"Ba 5p": {"electrons_per_atom": 5.9, "centre_eV": -10.48, "lower_mark_eV": -10.9, "upper_mark_eV": -9.2}, "La 5d": {"electrons_per_atom": 1.2, "centre_eV": -1.96, "lower_mark_eV": -4.3, "upper_mark_eV": -0.8}, "La 4f": {"electrons_per_atom": 0.2, "centre_eV": -1.1, "lower_mark_eV": -3.1, "upper_mark_eV": -0.3}, "Ga 4s": {"electrons_per_atom": 0.5, "centre_eV": -4.58, "lower_mark_eV": -6.5, "upper_mark_eV": -4.1}, "Ga 4p": {"electrons_per_atom": 0.8, "centre_eV": -2.49, "lower_mark_eV": -4.8, "upper_mark_eV": -1.6}, "O 2p": {"electrons_per_atom": 5.0, "centre_eV": -1.29, "lower_mark_eV": -3.3, "upper_mark_eV": -0.3}}, "states_at_the_fermi_level_per_eV_per_atom": 0.43, "mean_states_per_eV_per_atom_in_ranges_from_the_fermi_level": {"−1.5 to 0 eV": 1.35, "−0.3 to 0 eV": 1.1, "0 to 0.3 eV": 0.12, "0 to 1.5 eV": 0.024}, "shares_at_the_fermi_level_percent": {"O 2p": 93, "Ba 5d": 1, "La 4f": 1, "La 5d": 1, "the rest": 4}, "states_at_the_fermi_level_per_eV_per_atom_of_its_element": {"Ba 5d": 0.031, "La 5d": 0.023, "La 4f": 0.028, "Ga 4s": 0.001, "Ga 4p": 0.006, "O 2p": 0.7}}, "structure": {"cell": {"a": 5.948, "b": 7.382, "c": 10.101, "alpha": 89.68, "beta": 89.59, "gamma": 89.6}, "sites": [["Ba", "1a", 0, 0, 0], ["Ba", "1a", 0.007, 0.1579, 0.3802], ["Ba", "1a", 0.4775, 0.8269, 0.4903], ["Ba", "1a", 0.5029, 0.3317, 0.1563], ["Ba", "1a", 0.9758, 0.5003, 0.6527], ["La", "1a", 0.4692, 0.6647, 0.8718], ["La", "1a", 0.5058, 0.1669, 0.7784], ["La", "1a", 0.9761, 0.6561, 0.272], ["Ga", "1a", 0.0011, 0.4505, 0.9864], ["Ga", "1a", 0.4775, 0.3929, 0.4939], ["Ga", "1a", 0.5031, 0.8721, 0.1542], ["Ga", "1a", 0.9745, 0.942, 0.6688], ["O", "1a", 0.1264, 0.6704, 0.0291], ["O", "1a", 0.2342, 0.3604, 0.8805], ["O", "1a", 0.2496, 0.9009, 0.2547], ["O", "1a", 0.2405, 0.9055, 0.7572], ["O", "1a", 0.2494, 0.4861, 0.3894], ["O", "1a", 0.394, 0.1622, 0.5385], ["O", "1a", 0.4845, 0.518, 0.6529], ["O", "1a", 0.4862, 0.0189, 1.0045], ["O", "1a", 0.6261, 0.6533, 0.1018], ["O", "1a", 0.7393, 0.9441, 0.259], ["O", "1a", 0.7415, 0.4025, 0.8942], ["O", "1a", 0.7303, 0.4528, 0.399], ["O", "1a", 0.7481, 0.8549, 0.7786], ["O", "1a", 0.8634, 0.172, 0.6406], ["O", "1a", 0.9785, 0.8152, 0.511], ["O", "1a", 0.9881, 0.3281, 0.1459]], "relaxed_in": "r²SCAN", "starting_structure": "a calculated one from the Materials Project"}, "ground_state": {"method": "r²SCAN", "program": "our DFT code", "energy_above_hull_meV_per_atom": 38, "magnetic_order": "ferromagnetic", "kind_of_order_is_decided_in_this_method": false}, "notes_on_the_results": {"notes": ["Within 1.5 eV of the Fermi level the density of states, per eV and atom and averaged over about 0.1 eV, is highest (1.67) at −0.60 eV. It stays above half of that from −1.58 to −0.08 eV, which reaches beyond those 1.5 eV. Within 1.5 eV of the Fermi level it is lowest (0.000) at the upper end of that range.", "The remaining notes are on the crystal's structure and ground state.", "The magnetic order is undecided, since a rougher run with opposed spins, which are slight within the atomic spheres, ended near or below parallel spins and wasn't followed up.", "The ground state's Fermi level lies about 0.1 eV below a gap of about 4.7 eV, with 1 hole between them for every 28 atoms. A functional without exact exchange, or a high symmetry, can spread out a carrier that the real crystal traps."]}, "run_times": {"this_property": ["Our DFT code, r²SCAN single point with density of states, 2 runs (28 atoms, 120 k-points, 693-point k-mesh for the density of states, spin-polarised): 18 min each on 16 vCPUs (AMD EPYC).", "Of these, the runs added for the analysis of the shells (methods run: r²SCAN) used 4.9 vCPU-hours.", "Of these, the runs added for the analysis of the Fermi level (methods run: r²SCAN) used 4.8 vCPU-hours.", "A calculation may also rest on runs that weren't added for it."]}}